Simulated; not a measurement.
{"formula": "Cu2MoO4", "space_group": "Fddd", "property": "point defect", "of": {"defect": "Cl on O's site"}, "method": {"name": "r²SCAN supercell at one k-point, searched from several starting structures in PBEsol, corrected for its size, and set against HSE06's band edges", "program": "VASP 6.6.1, with our DFT code for the band edges and the permittivity, and pydefect 0.10.1 for the correction"}, "notes": ["Charges from +1 to −3 were calculated, in a supercell of 70 atoms whose images lie 9.9 Å apart. There, at one mean-value k-point, away from Γ, VASP relaxed 19 defect structures with PBEsol, and then, with r²SCAN, the best at each charge that the defect held. A relaxation stops, often at its first step in the second functional, once it is predicted to gain under 4 meV more in the first or 8 meV in the second, and that gain is counted. One that runs out of steps may have up to 50 meV left. The size correction (after Kumagai and Oba) uses a static permittivity of 7.4 to 9.7 by axis.", "Only the nearest neighbours are listed, so longer bonds may be left out.", "The remaining notes are on the crystal's structure and ground state.", "r²SCAN binds monovalent Cu in oxides too weakly against divalent Cu and the metal, by about 0.1 eV for each Cu atom in our test against measurement. So it makes Cu₂O unstable against CuO and Cu, though the real one is stable.", "r²SCAN puts Cu's and Ag's filled d levels too high, so such a compound's gap is typically 0.8 to 1.5 eV too narrow, and can close."], "caution": "Some of these results are doubtful; see the notes after them.", "structure": {"origin_choice": 2, "cell": {"a": 8.917, "b": 9.26, "c": 9.949}, "sites": [["Cu", "16g", 0.125, 0.125, 0.4927], ["Mo", "8a", 0.125, 0.125, 0.125], ["O", "32h", -0.0133, 0.267, 0.4833]], "relaxed_in": "r²SCAN", "starting_structure": "a calculated one from the Open Quantum Materials Database"}, "values": {"stable_charges": null, "transition_levels": null, "formation_energy_with_fermi_level_at_valence_band_top_eV": null, "formation_energy_with_fermi_level_in_mid_gap_eV": null}, "ground_state": {"method": "r²SCAN", "program": "our DFT code", "energy_above_hull_meV_per_atom": 52, "magnetic_order": "none"}, "notes_on_the_results": {"notes": ["The band edges are HSE06's, by our DFT code, 2.5 eV apart. Aligned by the mean electrostatic potential, HSE06's valence-band top lies 0.66 eV below r²SCAN's, and its conduction-band bottom 0.26 eV above r²SCAN's, whose gap is 1.62 eV with the supercell's settings. Unless it is said below, a deep level stays put while those edges move, so its depth changes by that edge's shift.", "The defect's levels aren't settled, since at a charge of −3 the whole cell rearranged. Started from the same rearrangement, the perfect supercell gains nothing that matters in PBEsol, so the rearrangement is the defect's own, and reaches too far for this cell.", "The study goes on without counting those runs of the defect, so none of the numbers below is settled. That leaves no calculated state at a charge of −3, though one there may be stable. It may lie far lower, so any formation energy below may be far too high, and any charge beyond those that were calculated is a guess. As the Fermi level rises through the gap, the defect's charge goes from +1 to 0, then −1. (+1/0) lies 1.20 eV above the valence-band top and 1.34 eV below the conduction-band bottom. (0/−1) lies 2.00 eV above the valence-band top and 0.54 eV below the conduction-band bottom. A missing state could only deepen the donor level.", "At a charge of +1, it has 1 Mo at 2.31 Å and 1 Cu at 2.40 Å, where O had 1 Mo at 1.78 Å and 1 Cu at 1.81 Å, and lies 0.5 Å off the site, and one Cu atom has moved 1.4 Å off its site. At a charge of 0, with one unpaired electron and 81% of the atoms' spin on one Mo, it has 1 Cu at 2.25 Å and 1 Mo at 2.40 Å, where O had 1 Mo at 1.78 Å and 1 Cu at 1.81 Å, and lies 0.5 Å off the site, and one Cu atom has moved 1.1 Å off its site. At a charge of −1, it has 1 Cu at 2.06 Å, where O had 1 Mo at 1.78 Å and 1 Cu at 1.81 Å (of which 1 Mo is now 3.14 Å away), and lies 0.4 Å off the site, and one Mo atom has moved 1.0 Å away from the defect's site.", "Formation energy, not settled: 2.08 eV with the Fermi level in mid-gap (0.88 eV at the valence-band top and 1.54 eV at the conduction-band bottom), under the conditions of growth that favour the defect most, with chemical potentials, counted from the elements at 0 K, of −1.21 eV for Cl and −1.58 eV for O, in equilibrium with elemental Cu, solid CuMoO₄ from the Materials Project, solid Cu₃Cl₄ from OQMD and solid Mo₄O₁₁ from OQMD. These energies put the crystal 52 meV per atom above its competing phases of other formulas, so it is taken as level with them, which narrows the chemical potentials' range or fixes them.", "At a charge of +1 the defect can capture an electron from the conduction-band bottom, which frees 1.34 eV. Its luminescence isn't settled, since its levels aren't, so these numbers are only for information. The atoms then move, by 5.3 amu^½ Å in mass-weighted distance, and give 0.46 eV to phonons, so the emission peaks at 0.88 eV. Of that relaxation, 0.10 eV is the correction for the cell's size, mostly for the ions' polarisation beyond it. The motion and its forces are only those within the cell. By the forces that set off that motion, the phonons' mean energy is 58 meV, and so the Huang–Rhys factor is 7.9. That makes the band 0.38 eV wide at half its height in the cold, and 0.43 eV at 300 K. The two states' parabolas cross 0.42 eV up, which is the classical barrier to capture without light. Any error in HSE06's gap passes into these energies.", "At a charge of −3 at least one starting structure didn't settle, or rearranged the whole cell, and is left out.", "These further numbers aren't settled. A state at a charge of −3 isn't counted, since the whole cell rearranged. If it is counted, then by r²SCAN's own states, at +1, 0, −1 and −3, (−1/−3) lies 0.32 eV below the conduction-band bottom.", "The remaining notes are on the crystal's structure and ground state.", "The crystal's relaxation moved far from the starting structure."], "on_the_method": {"known_error": "Twenty donors' levels were 0.15 eV from measured ones on average, but the seven deeper than 0.1 eV were 0.4 off and the worst 1.4; formation energies were 0.5 eV off for Schottky and Frenkel pairs, nearly all in halides, and a like calculation of neutral oxygen vacancies was 0.8 eV off."}}, "run_times": {"this_property": ["Our DFT code, r²SCAN single point (14 atoms, 4×4×4 k-mesh): 17 s on 4 vCPUs (Intel Xeon Platinum 8259CL).", "Our DFT code, HSE06 single point with band energies (14 atoms, 4×4×4 k-mesh, bands at 2 k-points): 68 s on 16 vCPUs (AMD EPYC).", "Our DFT code, r²SCAN single point with band energies (14 atoms, 5×5×5 k-mesh, bands at 4 k-points): 36 s on 4 vCPUs (AMD EPYC 7R43).", "Our DFT code, r²SCAN DFPT Γ-point phonons, permittivity and Born charges with their ground state (14 atoms, 75 k-points, further k-points of its own for the field's response): 2.5 min on 4 vCPUs (Intel Xeon 6975P-C).", "pydefect, finite-size charge corrections, 19 runs: 2 to 3 s each on 4 vCPUs, summing to 42 s.", "Its runs, timed or not, include those on the perfect crystal, and any on an element, but not those behind its hull of competing phases."]}}